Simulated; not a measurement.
{"formula": "Ca2CuAlO5", "space_group": "Ima2", "property": "band gap", "method": {"name": "HSE06, without phonons or spin–orbit coupling", "program": "dft", "known_error": "In our tests on nine magnetic oxides of copper, HSE06's gap was always wider than the measured one, by 1.4 eV on average."}, "notes": ["HSE06 can hold up moments and open a false gap in a compound of more than divalent copper that is really a metal.", "Coordinates of k are in the reciprocal axes of the conventional cell.", "The remaining notes are on the crystal's structure and ground state.", "Without a U, r²SCAN can turn an insulating oxide or halide with moments into a metal.", "r²SCAN can give a metal moments that are too large, or that the real one lacks, and can choose the wrong order."], "values": {"band_gap_eV": 1.27, "gap_type": "indirect", "valence_top_at": "zone-boundary point k = (0.5, 0.5, 0)", "conduction_bottom_at": "zone-boundary point k = (1, 0, 0)", "least_direct_gap_eV": 1.43, "least_direct_gap_at": "zone-boundary point k = (0.5, 0.5, 0)", "sizes_of_the_largest_moments_within_atomic_spheres_μB": {"Cu": 1, "O": 0.11}}, "structure": {"cell": {"a": 14.141, "b": 5.62, "c": 5.269}, "sites": [["Ca", "8c", 0.1068, 0.034, 0], ["Cu", "4a", 0, 0, 0.4895], ["Al", "4b", 0.25, 0.5813, 0.0393], ["O", "4b", 0.25, 0.6431, 0.3729], ["O", "8c", 0.0156, 0.7456, 0.2426], ["O", "8c", 0.1451, 0.0692, 0.4675]], "relaxed_in": "r²SCAN", "starting_structure": "a calculated one from the Alexandria database"}, "ground_state": {"method": "r²SCAN", "program": "dft", "energy_above_hull_meV_per_atom": 45, "band_gap_eV": 0.0, "magnetic_order": "antiferromagnetic"}, "notes_on_the_results": {"notes": ["The structure was relaxed as a metal's, since r²SCAN leaves it no gap."]}, "run_times": {"this_property": ["HSE06 single point with band energies, 2 runs (18 atoms, 75 k-points, spin-polarised): 2.2 min (bands at 6 k-points) and 2.6 min (bands at 5 k-points) on 16 vCPUs (AMD EPYC)."]}}